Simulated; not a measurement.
{"material": "amorphous Al₆₈P₁₄Si₁₁B₇ oxide", "nominal_atomic_percent": {"Al": 25.23, "B": 2.6, "O": 62.89, "P": 5.19, "Si": 4.08}, "how_its_cells_were_made": "The learned potential PET-MAD-S 1.6 cooled 6 melts of about 101 atoms (starting temperature 3300 to 3800 K) at 92 to 110 K/ps, with its pressure corrected to DFT's, to 45% of their starting temperature, and then to 300 K in a few ps. VASP, in r²SCAN+rVV10 without spin, then relaxed each glass's atoms and volume at 0 K. Springs kept the hot anions from pairing. So fast a quench leaves more disorder than a real glass has, and the composition may really crystallise or unmix.", "cell": "Number 5 of 6. One cell's values scatter about the glass's.", "atoms_in_the_cell": {"Al": 25, "B": 2, "O": 63, "P": 5, "Si": 5}, "structure": {"method": "A learned potential's quench, last relaxed in r²SCAN+rVV10 by our DFT code.", "cubic_cell_side_angstrom": 10.523, "positions_angstrom": {"Al": [[1.82, 6.62, 2.13], [2.7, 1.17, 2.43], [8.98, 6.32, 8.39], [5.94, 2.36, 8.75], [4.25, 4.86, 8.89], [2.77, 1.2, 8.0], [6.4, 1.02, 3.75], [5.57, 0.61, 1.2], [10.07, 3.93, 7.44], [6.69, 10.18, 9.56], [4.53, 9.76, 4.11], [3.99, 8.66, 8.53], [4.45, 6.88, 5.44], [0.66, 10.13, 6.51], [3.41, 4.25, 3.48], [7.56, 4.39, 9.77], [0.33, 4.38, 2.11], [5.02, 2.06, 6.19], [8.39, 9.66, 1.81], [2.37, 0.25, 10.49], [8.2, 2.03, 6.24], [6.41, 8.21, 7.25], [9.51, 0.61, 3.88], [7.62, 3.3, 2.25], [10.32, 1.79, 1.16]], "B": [[9.34, 6.6, 5.85], [3.84, 4.54, 5.96]], "O": [[5.84, 4.12, 9.14], [9.53, 7.9, 5.52], [4.34, 3.42, 5.35], [7.07, 9.06, 5.86], [5.75, 9.23, 8.5], [1.27, 9.26, 10.34], [6.94, 4.54, 1.1], [6.47, 1.96, 2.24], [0.83, 3.7, 6.04], [3.4, 5.47, 4.99], [8.46, 5.92, 5.02], [9.04, 3.51, 5.7], [9.32, 3.3, 1.81], [4.5, 6.54, 9.42], [3.07, 6.79, 0.97], [1.7, 0.94, 6.71], [0.39, 10.04, 3.55], [8.05, 0.18, 8.65], [5.6, 6.91, 1.05], [4.4, 8.1, 4.28], [9.2, 8.29, 1.16], [3.06, 2.59, 3.21], [7.89, 1.4, 4.59], [3.06, 4.21, 9.93], [5.14, 0.74, 5.04], [8.59, 4.59, 8.32], [7.21, 4.09, 3.85], [3.16, 10.23, 8.82], [6.62, 2.22, 6.99], [7.01, 6.37, 3.04], [7.69, 7.28, 7.85], [1.33, 0.86, 1.41], [0.19, 6.14, 1.39], [6.02, 5.9, 5.31], [0.96, 3.34, 0.8], [1.62, 9.01, 5.45], [3.87, 4.91, 7.22], [9.17, 0.72, 2.1], [1.99, 5.01, 2.69], [5.68, 1.08, 9.95], [9.53, 10.4, 5.72], [10.52, 2.07, 4.22], [4.78, 4.91, 2.62], [0.68, 3.99, 8.77], [10.0, 1.32, 10.07], [4.67, 7.74, 6.97], [4.31, 2.04, 7.78], [10.36, 4.52, 3.83], [4.25, 8.7, 10.45], [9.38, 2.1, 7.6], [8.35, 9.5, 3.64], [7.72, 2.58, 9.64], [6.99, 9.95, 0.76], [2.83, 10.22, 3.6], [2.29, 7.78, 8.55], [1.7, 7.98, 3.16], [9.99, 6.0, 6.88], [8.55, 6.04, 10.26], [10.46, 7.32, 9.47], [3.77, 0.61, 1.13], [0.3, 9.24, 7.98], [5.61, 10.26, 2.84], [2.09, 1.83, 9.52]], "P": [[1.05, 8.47, 9.06], [10.39, 3.44, 4.9], [4.31, 7.24, 0.25], [7.15, 5.54, 4.36], [1.59, 9.26, 3.96]], "Si": [[1.68, 3.41, 9.85], [6.0, 5.61, 1.93], [8.84, 1.52, 9.04], [9.67, 6.98, 0.44], [8.52, 9.13, 5.22]]}}, "density": {"method": "The volume that VASP's r²SCAN+rVV10 gave after the learned potential's quench.", "known_error": "It was 4% from the measured density (root mean square) in 45 oxide glasses and dense films.", "g_per_cm3": 2.85}, "thermal_conductivity": {"method": "Calculated by the harmonic theory of Allen and Feldman, in r²SCAN+rVV10 without spin, by our plane-wave PAW DFT code. That relaxed the cell's atoms again at its volume, to 0.003 eV/Å, and found its force constants by perturbation theory, at 500 eV and Γ. They were interpolated to 4×4×4 wavevectors, with the long-ranged forces of the Born charges. A mode's diffusivity sums its couplings to the others by the heat flux, and we gave that sum's delta function a Gaussian's standard deviation of 1.5 meV, which is four spacings of the lower half of the modes. The modes have Bose–Einstein statistics, and the structure is frozen at every temperature. Anharmonicity, the long free paths of sound waves, any electrons' heat and a film's interfaces are left out.", "known_error": "It usually reads low, and it failed its check on films. For about 55 bulk oxide glasses at room temperature, it gave a median 0.8 of the measured value, and 0.65 to 1.1 for eight in ten. About a quarter of those were measured as diffusivities, which we multiplied by our own heat capacities. For 19 oxide and nitride films the median was 0.8 too, but that range was 0.5 to 1.6, and it predicted the changes between one laboratory's films no better than assuming none. In–Zn and In–Ga–Zn oxides read 0.45 to 0.75, and no oxide of Hf or Zr could be checked. Other temperatures are nearly unchecked, and the cold values can be much lower still, as Si₃N₄'s was at 100 K.", "at_300_k_w_per_m_k": 1.12, "along_x_y_and_z_at_300_k_w_per_m_k": [1.05, 1.04, 1.27], "by_temperature_w_per_m_k": {"100 K": 0.486, "150 K": 0.723, "200 K": 0.898, "250 K": 1.03, "300 K": 1.12, "400 K": 1.24, "500 K": 1.31, "600 K": 1.35}}, "dielectric_response": {"method": "Perturbation theory in r²SCAN+rVV10 by our DFT code, on a shifted 2×2×2 mesh, with the ions' part from the harmonic modes at Γ. One soft mode can dominate that part in a cell.", "known_error": "These weren't themselves checked against measurements. In 356 oxide cells both constants were a median 2% above those of a method in VASP, whose static constant erred by about 25% against measured oxides. That one was 1.6 to 1.8 times too high for five of nine films with much La or Zr, and only 0.4 to 0.6 of the four highest measured constants, those of Nb₂O₅, SrTa₂O₆, LaLuO₃ and a bismuth borate.", "electronic_dielectric_constant": 2.58, "static_dielectric_constant": 6.33, "mean_born_charges_e": {"Al": 2.78, "B": 2.28, "O": -1.71, "P": 3.54, "Si": 3.17}}, "run_times": ["r²SCAN+rVV10 relaxation, perturbation theory with a field and Allen–Feldman sums in our DFT code (100 atoms): 326 s on 16 vCPUs (AMD EPYC)."]}